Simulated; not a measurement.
{"formula": "Mg4Sb2O9", "space_group": "P-3c1", "property": "refractive index and optical absorption", "method": {"name": "r²SCAN by independent particles, moved to HSE06's gap, without excitons, local fields, phonons or spin–orbit coupling", "program": "dft", "known_error": "In our tests on 54 crystals with direct gaps over 1.2 eV, it missed the refractive index measured below the gap by 3% on average, while Abbe numbers were about a quarter too high, and absorption near the edge was often only half the measured."}, "notes": ["The remaining notes are on the crystal's structure and ground state.", "The gap in r²SCAN is typically 20 to 30% too narrow, by our tests."], "values": {"refractive_index_at_long_wavelengths": 1.81, "electronic_permittivity": 3.27, "refractive_index_at_589_nm": 1.84, "refractive_index_at_589_nm_by_polarisation": {"across c": 1.84, "along c": 1.82}, "birefringence_at_long_wavelengths": 0.026, "birefringence_at_589_nm": 0.028, "abbe_number": 44, "onset_of_direct_absorption_at_1_per_μm_eV": 4.9, "onset_above_band_gap_eV": 0.07, "onset_of_direct_absorption_at_10_per_μm_eV": 5.46, "direct_absorption_at_589_nm_per_μm": 0, "efficiency_of_an_ideal_solar_cell_0.5_μm_thick_by_direct_absorption_percent": 0.0}, "structure": {"cell": {"a": 5.169, "c": 13.962}, "sites": [["Mg", "4d", "1/3", "2/3", 0.0175], ["Mg", "4d", "1/3", "2/3", 0.3131], ["Sb", "4c", 0, 0, 0.1441], ["O", "6f", 0.2864, 0, 0.25], ["O", "12g", 0.0288, 0.3525, 0.9144]], "relaxed_in": "r²SCAN", "starting_structure": "a calculated one from the Alexandria database"}, "ground_state": {"method": "r²SCAN", "program": "dft", "energy_above_hull_meV_per_atom": 0, "magnetic_order": "none"}, "notes_on_the_results": {"notes": ["Every transition is moved up by 1.06 eV, which makes the least direct gap 4.86 eV, as in HSE06. The band gap in HSE06 is 4.82 eV, and without phonons nothing is absorbed between the two.", "The transition across r²SCAN's least direct gap, at Γ, is allowed: its Kane energy 2|p|²/m is 6.52 eV, as a mean over polarisations (5.8 across c and 8.0 along c). That is summed over the 5 transitions within about 0.03 eV of the lowest.", "The polarisations' onsets lie close together: their spread, from where one reaches 1 per μm to where all do, is 0.01 eV.", "Up to 12 eV, the mean ε₂, smoothed by 0.1 eV, has peaks of 2.0 at 7.4 eV and 4.9 at 11.3 eV.", "The onsets share the error of HSE06's gap. In our tests on crystals other than halides to which it gave 4 to 6 eV, HSE06 missed 14 measured band gaps by 0.4 eV on average, nearly always too narrow, and 28 edges of absorption by as much, either way."]}, "run_times": {"this_property": ["HSE06 single point with band energies (30 atoms, 36 k-points, bands at 3 k-points): 65 s on 16 vCPUs (AMD EPYC).", "r²SCAN single point with independent-particle optics, 2 runs (30 atoms, 72 k-points): 22 s (1 k-point for the optics, 47 empty bands) and 20 min (77 empty bands, k·p interpolation between the k-points) on 4 vCPUs (AMD EPYC).", "Together these used 1.7 vCPU-hours."]}}